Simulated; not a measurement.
{"material": "A free film of non-polar orthorhombic (Pbcn) Hf0.5Zr0.5O2 with (111) faces, 5 layers of cations thick, at its crystal's own lattice, with 2 × (O replaced by NH) on each face of the cell", "series": ["A free film of non-polar orthorhombic (Pbcn) Hf0.5Zr0.5O2 with (111) faces, 5 layers of cations thick, at its crystal's own lattice, with both faces ended alike. What changes is the ending.", "A free film of Hf0.5Zr0.5O2 with faces that come from the fluorite cube's {111}, 5 layers of cations thick, at its crystal's own lattice, with 2 × (O replaced by NH) on each face of the cell. What changes is the phase and its face.", "A free film of a compound in the phase non-polar orthorhombic (Pbcn) with (111) faces, 5 layers of cations thick, at its crystal's own lattice, with 2 × (O replaced by NH) on each face of the cell. What changes is the compound."], "method": "Plane-wave PAW DFT in VASP 6.6.1, with static nuclei and a 600 eV cutoff, on a neutral periodic film of Hf10Zr10O36N4H4 with 14 Å of vacuum and a dipole correction. It was cut from the crystal's r²SCAN+rVV10 structure (indexed on a cell of 4.949, 5.694 and 5.209 Å at 90.0°, 90.0° and 90.0°), with a face of 7.185 × 7.545 Å at 116.9°. Hf and Zr fill alternate planes, which cross the film. Energies are on a 1×2 k-mesh that is shifted off Γ. Levels are on a 2×2 one with Γ, which can miss a band's edge, and so are HSE06's energies, as differences from r²SCAN+rVV10's. One-shot HSE06 is HSE06's energy and levels on r²SCAN+rVV10's orbitals, without self-consistency. There is no vibrational energy, substrate or electrode. The learned potential PET-MAD, with an electrostatic term of ours, relaxed 1084 arrangements of a face on 1 cut of the crystal, with the inside held, and then 80 whole films. It also relaxed 19 starts made from the forms that like films take at another thickness or strain, in a smaller cell or in a like compound, or from its own with Hf and Zr exchanged. With steps from PET-MAD, r²SCAN+rVV10 relaxed 18 structures, and this is the lowest that keeps the phase. The others ended +0.01, -0.33, +0.35, +0.52, +0.52, -0.54, -1.18, -1.44, -1.53, -1.67, -1.71, -1.84, -1.87, -1.87, -2.19, -2.19 and -2.26 eV from it. One that only DFT keeps may have little or no barrier against leaving its phase. No larger cell was searched, and no other phase unless this film or a like one fell into it. Every atom was free, with no symmetry. The other functionals' values are single points on that structure and on its crystal's. By our own marks, a film keeps its phase if at most a twentieth of its middle layers' bonds break, as few are new, and as vectors they lie within 0.35 Å of the crystal's on average. A bond that moves by over 1.2 Å counts as broken.", "known_errors": ["We have no measured energy for this sort of ending.", "The crystals' ionisation energies in HSE06, one-shot or self-consistent, against 9 from photoemission on oxides and GaN: 7% off on average (our mark is 10%), and 3 are too large in size; the changes between them are 71% off (mark 50%), and 24 of 27 go the right way. This missed our marks.", "A search with twice the effort, from another seed, found a lower form, by over 0.02 J/m², in 3 of 34 films with an ending or moved ions that keep their phase. The largest gain was 0.09 J/m², or 8% of their mean surface energy.", "The records give the forms so found, but a film with no such start may have missed as much.", "With hydrogen on the faces, the levels depend on which of several nearly tied arrangements is lowest. In 33 of our first 94 watered films with several forms, those within 0.1 eV of each other differed by over 0.5 eV in the vacuum's step, and by up to 1.9 eV, or 30% of an ionisation energy.", "In PBEsol, Quantum ESPRESSO's energies for each area differ from VASP's by 1.1% on average, in 82 of our bare films.", "On average over the 306 of our bare Hf0.5Zr0.5O2 films that had both, one-shot HSE06 differs from self-consistent HSE06 by 0.2% in the energy for each area, +0.05 eV (+0.6%) in the ionisation energy and +0.13 eV (+2.4%) in the gap."], "doubts": ["Some of these results are doubtful; see the notes after them."], "thickness_at_the_crystal's_density_nm": 1.52, "r²SCAN+rVV10_phase": "Of the 42 bonds that its middle has as cut, it has broken 0, and it has made 0 new. As vectors they lie 0.08 Å from the crystal's. The coordination there is 5.8. So it keeps its phase. It is only metastable, as another film that was found lies 2.26 eV a cell (113 meV per cation) lower in r²SCAN+rVV10, at the same lattice. Of the 42 bonds that that one's middle has as cut, it has broken 0, and it has made 6 new. As vectors they lie 0.55 Å from the crystal's. The coordination there is 6.6. So it has left its phase, as it was cut. Of the compound's crystals that we calculated, each turned and strained to fit, the nearest to its middle is monoclinic (P2₁/c), with the atoms a root-mean-square 0.05 Å off, and the next is polar orthorhombic (Pca2₁), at 0.42 Å.", "energies": {"about": "The film's energy over that of its crystal and the gases, for the area of its two faces, so it's their mean. The cell takes up 4 NH3 and gives off 4 H2O, as free molecules at 0 K.", "surface_energy_J_per_m2": {"r²SCAN+rVV10": 2.356, "r²SCAN": 2.185, "PBEsol": 1.983, "LDA": 2.166, "one-shot HSE06": 2.059, "spread_as_percent_of_the_main_value": 16}, "the_compound's_usual_phase": "monoclinic (P2₁/c)", "the_film's_energy_over_that_phase's_crystal_and_the_gases_meV_per_cation": {"r²SCAN+rVV10": 843.2, "r²SCAN": 766.9, "PBEsol": 744.7, "LDA": 848.3, "one-shot HSE06": 703.8}, "its_own_crystal's_part_of_that_meV_per_cation": {"r²SCAN+rVV10": 131.9, "r²SCAN": 107.4, "PBEsol": 146.2, "LDA": 194.4, "one-shot HSE06": 82.2}, "coverage": "4.14 × (O replaced by NH) per nm²", "energy_of_the_change_from_the_bare_film_eV": {"for": "each (O replaced by NH)", "r²SCAN+rVV10": 1.122, "r²SCAN": 1.182, "PBEsol": 1.03, "LDA": 1.001, "one-shot HSE06": 1.164, "methods_agree_on_the_sign": "yes"}}, "r²SCAN+rVV10_stress": {"about": "The film's stress beyond its crystal's, as the mean of its two faces. It's positive where a face would shrink, and x is along the cell's first axis.", "surface_stress_N_per_m": {"xx": 2.52, "yy": 3.38, "xy": -0.75}}, "levels_eV": {"the_top's_vacuum_over_the_bottom's": {"r²SCAN+rVV10": -0.28, "r²SCAN": -0.28, "PBEsol": -0.25, "LDA": -0.24}, "about_the_edges": "Against the vacuum beside each face. The film's own edges are its last filled and first empty levels, wherever in the film they lie. The crystal's edges are those of the bulk, placed by the mean potential at the middle layers' cations, so they leave out surface states and confinement.", "the_film's_own_edges": {"r²SCAN+rVV10": {"top": {"ionisation_energy": 5.59, "electron_affinity": 1.64}, "bottom": {"ionisation_energy": 5.86, "electron_affinity": 1.92}, "gap": 3.95}, "one-shot HSE06": {"top": {"ionisation_energy": 6.18, "electron_affinity": 1.19}, "bottom": {"ionisation_energy": 6.45, "electron_affinity": 1.46}, "gap": 4.99}}, "the_crystal's_edges": {"r²SCAN+rVV10": {"top": {"ionisation_energy": 6.69, "electron_affinity": 1.51}, "bottom": {"ionisation_energy": 6.97, "electron_affinity": 1.79}, "gap": 5.18}, "one-shot HSE06": {"top": {"ionisation_energy": 7.44, "electron_affinity": 1.06}, "bottom": {"ionisation_energy": 7.72, "electron_affinity": 1.33}, "gap": 6.39}}, "change_in_the_crystal's_ionisation_energy_from_the_bare_film_as_the_faces'_mean": {"r²SCAN+rVV10": -0.9, "one-shot HSE06": -0.9, "methods_agree_on_the_sign": "yes"}}, "r²SCAN+rVV10_structure": {"about": "Coordinations are Hoppe's effective ones, with their weighted bond lengths. An anion's charge is Bader's, with its hydrogens'. A face's anions are those down to 1.2 Å under its outer layer of cations.", "space_group_within_0.05_A": "P1", "its_cut_leaves_two_like_faces": true, "the_crystal": {"coordination": 5.8, "bond_A": 2.089, "bader_charge_e": 2.68, "anions": ["8 O on 3 cations at 2.10 Å, -1.34 e"]}, "layers_of_cations_from_the_top": {"coordination": [5.2, 5.6, 5.8, 5.9, 4.8], "bond_A": [2.106, 2.104, 2.086, 2.09, 2.075], "bader_charge_e": [2.59, 2.64, 2.68, 2.68, 2.56]}, "spacings_between_them_A": [2.843, 3.001, 3.036, 2.997], "their_changes_from_the_crystal's_percent": [-6.3, -1.2, 0.0, -1.3], "each_face's_anions_and_any_foreign_ones_inside": {"top": ["1 NH2 on 2 cations at 2.33 Å, -0.65 e", "1 O on 2 cations at 2.00 Å, -1.26 e", "5 O on 3 cations at 2.14 Å, -1.33 e", "1 O on 4 cations at 2.26 Å, -1.34 e"], "bottom": ["1 N on 3 cations at 2.09 Å, -1.70 e", "1 NH2 on 2 cations at 2.28 Å, -0.62 e", "2 O on 2 cations at 1.99 Å, -1.29 e", "3 O on 3 cations at 2.14 Å, -1.36 e"], "inside": ["1 N on 3 cations at 2.05 Å, -1.62 e"]}, "cell_A": [[7.185, 0.0, 0.0], [-3.409, 6.73, 0.0], [0.0, 0.0, 30.2]], "fractional_positions": {"H": "0.2272 0.0998 0.7677; 0.9778 0.9805 0.7615; 0.8993 0.3057 0.2401; 0.0152 0.1667 0.2323", "N": "0.1134 0.0490 0.7441; 0.5673 0.7258 0.6285; 0.9375 0.8397 0.2883; 0.9794 0.2428 0.2559", "O": "0.9050 0.3711 0.7311; 0.4829 0.9782 0.7230; 0.4779 0.4396 0.7159; 0.2659 0.6264 0.6966; 0.8610 0.7325 0.6851; 0.8058 0.0765 0.6759; 0.3231 0.1085 0.6625; 0.7325 0.3696 0.6382; 0.1318 0.3307 0.6365; 0.1410 0.7566 0.6204; 0.9619 0.9713 0.5930; 0.5301 0.0467 0.5797; 0.3986 0.3742 0.5741; 0.9812 0.3870 0.5649; 0.7774 0.6391 0.5437; 0.3802 0.6753 0.5349; 0.2240 0.9956 0.5282; 0.8016 0.0479 0.5114; 0.6182 0.2766 0.4984; 0.1951 0.3346 0.4805; 0.0370 0.6497 0.4752; 0.6479 0.6839 0.4642; 0.4370 0.9395 0.4428; 0.0441 0.9627 0.4367; 0.8761 0.2762 0.4289; 0.4630 0.3345 0.4092; 0.2755 0.5635 0.3993; 0.8606 0.6257 0.3798; 0.6869 0.9295 0.3732; 0.3027 0.9658 0.3633; 0.0808 0.2112 0.3457; 0.7101 0.2509 0.3317; 0.5393 0.5719 0.3286; 0.1241 0.6072 0.3057; 0.3506 0.2231 0.2755; 0.5030 0.9015 0.2754", "Zr": "0.1262 0.3148 0.7032; 0.1753 0.8453 0.6941; 0.8028 0.6489 0.6118; 0.8169 0.1410 0.6093; 0.4811 0.9547 0.5098; 0.4835 0.4576 0.5089; 0.1478 0.7507 0.4122; 0.1381 0.2389 0.4121; 0.8202 0.5552 0.3144; 0.7734 0.9968 0.3054", "Hf": "0.6298 0.2701 0.7007; 0.5928 0.7675 0.6937; 0.2771 0.5791 0.5980; 0.2785 0.0925 0.5960; 0.9360 0.8650 0.5003; 0.9338 0.3669 0.4986; 0.5894 0.6522 0.3975; 0.6041 0.1555 0.3938; 0.2478 0.4065 0.3017; 0.2629 0.9468 0.2973"}}, "notes_on_the_results": {"doubts": ["Any faces with which it leaves its phase are passed over, so its faces needn't be those that it has at other thicknesses.", "The bare film that its change counts from is only metastable, 0.29 J/m² over one that has left the phase, in r²SCAN+rVV10.", "No barrier towards the lower film was calculated, so this one may only rest on a shoulder on the way there."]}, "run_times": ["a crystal's r²SCAN+rVV10 relaxation in VASP, with steps from PET-MAD, 5 runs (12 to 24 atoms): 246 to 776 s each on 16 vCPUs (AMD EPYC, Intel Xeon).", "a search of the faces with the learned potential PET-MAD, 5 runs (60 to 64 atoms): 283 to 808 s each on 16 vCPUs (AMD EPYC, Intel Xeon).", "a film's r²SCAN+rVV10 relaxation in VASP, with steps from PET-MAD, 36 runs (60 to 64 atoms): 413 to 2,415 s each on 16 vCPUs (AMD EPYC, Intel Xeon).", "relaxations with the learned potential PET-MAD, 5 runs (60 to 64 atoms): 69 to 218 s each on 8 vCPUs (AMD EPYC, Intel Xeon).", "a film's single points in VASP, in r²SCAN+rVV10, r²SCAN, PBEsol and the LDA, with Bader's charges by critic2, 2 runs (60 to 64 atoms): 1,140 to 1,195 s each on 16 vCPUs (Intel Xeon).", "a film's one-shot HSE06 single point in VASP, after one in r²SCAN+rVV10 (64 atoms): 844 s on 32 vCPUs (Intel Xeon).", "a crystal's single points in VASP, in r²SCAN+rVV10, r²SCAN, PBEsol and the LDA, with Bader's charges by critic2 (12 atoms): 237 s on 8 vCPUs (AMD EPYC).", "a crystal's one-shot HSE06 single point in VASP, after one in r²SCAN+rVV10, 3 runs (12 atoms): 189 to 350 s each on 8 vCPUs (AMD EPYC).", "a crystal's single points in VASP, in r²SCAN+rVV10, r²SCAN, PBEsol and the LDA, with Bader's charges by critic2, 2 runs (12 atoms): 199 to 322 s each on 16 vCPUs (AMD EPYC, Intel Xeon).", "a film's one-shot HSE06 single point in VASP, after one in r²SCAN+rVV10 (60 atoms): 1,715 s on 16 vCPUs (AMD EPYC).", "a molecule's r²SCAN+rVV10 relaxation in VASP, and its single points in the other functionals, 2 runs (3 to 4 atoms): 344 to 457 s each on 16 vCPUs (AMD EPYC, Intel Xeon)."]}